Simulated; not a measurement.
{"material": "amorphous Ta₂O₅ on InGaAs₂", "family": "amorphous insulators on silicon, germanium and other cubic channels", "design": {"channel": "InGaAs2", "host": "Ta", "guest": null, "share": 0.2, "nitrogen": 0}, "what": "one periodic stack of amorphous Ta₂O₅ and InGaAs₂(001), with two interfaces", "formula": "Ga24In24Ta38As40O107", "method": "A stack is periodic, with two abrupt interfaces on InGaAs₂(001), and has no native oxide, interlayer, hydrogen or fixed charge. Both of the channel's faces end in Ga and In. The insulator has just enough extra anions to take the electrons of the faces' cut bonds. The channel is an unstrained, ordered cell of eight atoms, and not a random alloy. The insulator was melted and quenched between the faces by the learned potential PET-MAD, with every mass set to 25 u, under restraints that keep the channel whole, its back bonds free of anions, the anions apart and the film unpolarised. Then r²SCAN relaxed it for up to about eight steps at one k-point, with the channel's inner planes held, and lined up the two sides by the potentials at their atoms. The insulator's edges are medians over 6 cells of the glass alone, which PET-MAD quenched and r²SCAN relaxed. They are from PBE0 with 1/ε∞ of exact exchange, in one snapshot of PET-MAD's zero-point and 300 K vibrations. The channel's edges are HSE06's at r²SCAN's lattice, with the valence edge raised as spin–orbit coupling raises r²SCAN's. The code is our DFT code, but for the channel's lattice and spin–orbit shift and the glass's ε∞, which are VASP's.", "check_against_measurements": {"summary": "This method failed its check, against internal photoemission from one group on 12 channels and photoemission from seven groups on silicon. Between channels, a change in the insulator's conduction edge over the channel's valence edge was 0.68 eV off (root mean square), where 0.5 was allowed and predicting no change gives 0.70. A change of insulator was 0.69 eV off for electrons, against 0.64, and 0.87 for holes, against 0.92. Without silica, both were about twice as far off as predicting no change. Against internal photoemission, the conduction edges of insulators other than silica lay 0.5 eV too low on silicon, on average, and 0.5 eV too high on germanium. Barriers for holes were 0.7 eV too high on average, and Al₂O₃'s and HfO₂'s on silicon 0.9 to 2.3 eV too high. Nine of the alloy channels weren't compared, SiGe among them. The channel's gap, which the barrier for electrons subtracts, is unchecked, as are the density, the permittivity and the bonds.", "properties": {}}, "caveats": ["The potential feels no long-range field, and it sets where the ions near the interface end up, and so the interface's dipole. Melting eight pairs again in r²SCAN moved their mean barriers by up to 0.7 eV, and the standard errors leave that out.", "A stack has a gap if r²SCAN gives it over 0.3 eV at its one k-point. The others are averaged in, and the mean is unsound if they are the majority.", "By our own rule, a cell is partly crystallised if its cations' strongest Bragg peak is over half a perfect crystal's. Glassy ones have 0.15 to 0.4 of it, and some lie between.", "The hybrid's gaps of these glasses can miss those of real films by about 2 eV either way. Silica's is 9.9 eV against a measured 8.9 (Afanas'ev and Stesmans, 2000)."], "this_stack": {"electron_barrier_ev": 2.128, "hole_barrier_ev": 3.031, "r2scan_gap_at_one_k_point_ev": 1.561}, "mean_of_all_stacks": {"electron_barrier_ev": 2.095, "hole_barrier_ev": 3.063, "percent_with_a_gap": 100.0}, "partly_crystallised": false, "strongest_bragg_peak_of_the_cations": 0.198, "mean_atom_of_the_channel_faces": {"bonds_to_insulator_anions": 2.188, "bonds_to_insulator_cations": 0.062, "bonds_along_the_face": 0.0, "share_with_under_four_bonds": 0.0}, "largest_force_left_ev_angstrom": 0.068, "quench_ps": 13.8, "structure_from_learned_potential": {"lattice_angstrom": [[11.782, 0.0, 0.0], [0.0, 11.782, 0.0], [0.0, 0.0, 32.044]], "sites_fractional": [["Ga", 0.033, 0.0197, 0.4533], ["In", 0.2557, 0.2396, 0.444], ["Ga", 0.0104, 0.5292, 0.4567], ["In", 0.25, 0.7452, 0.4631], ["Ga", 0.4828, 0.9279, 0.4927], ["In", 0.7857, 0.2677, 0.4629], ["Ga", 0.5195, 0.5255, 0.4554], ["In", 0.7278, 0.7414, 0.4591], ["As", 0.107, 0.3793, 0.4128], ["As", 0.4076, 0.1166, 0.4122], ["As", 0.1208, 0.8686, 0.4111], ["As", 0.3842, 0.6315, 0.412], ["As", 0.6167, 0.3681, 0.4172], ["As", 0.8878, 0.1256, 0.4134], ["As", 0.5937, 0.8831, 0.4218], ["As", 0.8776, 0.6325, 0.4132], ["Ga", 0.9991, 0.251, 0.3663], ["In", 0.2567, 0.0057, 0.3682], ["Ga", 0.0004, 0.7523, 0.3666], ["In", 0.249, 0.4997, 0.3677], ["Ga", 0.4984, 0.2512, 0.3672], ["In", 0.7423, 0.9973, 0.371], ["Ga", 0.4997, 0.7565, 0.3683], ["In", 0.746, 0.4951, 0.3686], ["As", 0.1151, 0.125, 0.3217], ["As", 0.385, 0.375, 0.3217], ["As", 0.1151, 0.625, 0.3217], ["As", 0.385, 0.875, 0.3217], ["As", 0.6151, 0.125, 0.3217], ["As", 0.885, 0.375, 0.3217], ["As", 0.6151, 0.625, 0.3217], ["As", 0.885, 0.875, 0.3217], ["Ga", 0.0, 0.0, 0.2757], ["In", 0.25, 0.25, 0.2757], ["Ga", 0.0, 0.5, 0.2757], ["In", 0.25, 0.75, 0.2757], ["Ga", 0.5, 0.0, 0.2757], ["In", 0.75, 0.25, 0.2757], ["Ga", 0.5, 0.5, 0.2757], ["In", 0.75, 0.75, 0.2757], ["As", 0.1151, 0.375, 0.2298], ["As", 0.385, 0.125, 0.2298], ["As", 0.1151, 0.875, 0.2298], ["As", 0.385, 0.625, 0.2298], ["As", 0.6151, 0.375, 0.2298], ["As", 0.885, 0.125, 0.2298], ["As", 0.6151, 0.875, 0.2298], ["As", 0.885, 0.625, 0.2298], ["Ga", 0.0, 0.25, 0.1838], ["In", 0.25, 0.0, 0.1838], ["Ga", 0.0, 0.75, 0.1838], ["In", 0.25, 0.5, 0.1838], ["Ga", 0.5, 0.25, 0.1838], ["In", 0.75, 0.0, 0.1838], ["Ga", 0.5, 0.75, 0.1838], ["In", 0.75, 0.5, 0.1838], ["As", 0.1151, 0.125, 0.1379], ["As", 0.385, 0.375, 0.1379], ["As", 0.1151, 0.625, 0.1379], ["As", 0.385, 0.875, 0.1379], ["As", 0.6151, 0.125, 0.1379], ["As", 0.885, 0.375, 0.1379], ["As", 0.6151, 0.625, 0.1379], ["As", 0.885, 0.875, 0.1379], ["Ga", 0.0016, 0.0011, 0.0918], ["In", 0.2494, 0.2518, 0.0919], ["Ga", 0.996, 0.5068, 0.0952], ["In", 0.247, 0.7541, 0.0914], ["Ga", 0.4963, 0.0063, 0.0919], ["In", 0.7426, 0.2558, 0.0914], ["Ga", 0.498, 0.5028, 0.0908], ["In", 0.741, 0.7571, 0.0941], ["As", 0.1003, 0.374, 0.0548], ["As", 0.376, 0.1177, 0.0458], ["As", 0.1208, 0.8836, 0.0429], ["As", 0.3759, 0.6235, 0.044], ["As", 0.6084, 0.3798, 0.0416], ["As", 0.8763, 0.121, 0.0484], ["As", 0.6096, 0.8767, 0.0451], ["As", 0.8742, 0.6324, 0.0515], ["Ga", 0.9843, 0.2401, 0.9998], ["In", 0.2603, 0.9902, 0.9887], ["Ga", 0.993, 0.7527, 0.0058], ["In", 0.2039, 0.5186, 0.0079], ["Ga", 0.4747, 0.2544, 0.001], ["In", 0.764, 0.9776, 0.0004], ["Ga", 0.4767, 0.7663, 0.0027], ["In", 0.7776, 0.4813, 0.0029], ["O", 0.2634, 0.9627, 0.6761], ["Ta", 0.7026, 0.1369, 0.744], ["Ta", 0.1447, 0.8573, 0.8073], ["O", 0.2681, 0.6976, 0.9358], ["Ta", 0.7165, 0.7263, 0.6114], ["Ta", 0.2494, 0.0614, 0.8872], ["Ta", 0.792, 0.6838, 0.7204], ["O", 0.2444, 0.7324, 0.7069], ["O", 0.021, 0.1453, 0.793], ["O", 0.3737, 0.0346, 0.5086], ["O", 0.8437, 0.5641, 0.9503], ["O", 0.435, 0.3509, 0.8336], ["O", 0.1164, 0.2113, 0.7208], ["O", 0.6763, 0.9962, 0.7148], ["O", 0.9127, 0.7687, 0.7384], ["O", 0.1379, 0.4256, 0.5412], ["Ta", 0.2219, 0.0187, 0.5221], ["O", 0.9462, 0.3043, 0.6619], ["O", 0.3438, 0.5284, 0.792], ["O", 0.6562, 0.7655, 0.7107], ["O", 0.363, 0.1247, 0.8544], ["Ta", 0.3113, 0.8728, 0.7218], ["Ta", 0.8392, 0.3802, 0.7039], ["Ta", 0.3393, 0.7074, 0.6361], ["O", 0.7686, 0.42, 0.4963], ["O", 0.7287, 0.6147, 0.7702], ["Ta", 0.8228, 0.4401, 0.549], ["Ta", 0.0643, 0.2974, 0.773], ["Ta", 0.3718, 0.3745, 0.7638], ["O", 0.3829, 0.867, 0.9738], ["O", 0.0558, 0.5992, 0.9015], ["O", 0.9856, 0.3897, 0.7365], ["O", 0.4614, 0.9242, 0.7335], ["O", 0.5642, 0.5455, 0.8359], ["O", 0.2395, 0.9903, 0.583], ["O", 0.822, 0.8349, 0.5016], ["Ta", 0.3457, 0.3831, 0.6461], ["O", 0.9308, 0.3305, 0.5719], ["O", 0.8467, 0.5431, 0.7029], ["O", 0.946, 0.1418, 0.9536], ["O", 0.926, 0.9842, 0.8769], ["O", 0.4227, 0.723, 0.5885], ["Ta", 0.0853, 0.2394, 0.666], ["O", 0.1491, 0.4213, 0.9535], ["O", 0.5839, 0.1672, 0.8728], ["O", 0.0305, 0.7546, 0.5303], ["O", 0.5394, 0.5343, 0.5744], ["O", 0.3442, 0.3906, 0.7068], ["O", 0.337, 0.55, 0.6455], ["Ta", 0.4086, 0.5124, 0.843], ["O", 0.3019, 0.3311, 0.4972], ["O", 0.3725, 0.2161, 0.6493], ["O", 0.2025, 0.7798, 0.6241], ["Ta", 0.575, 0.8932, 0.6897], ["Ta", 0.307, 0.4485, 0.5347], ["O", 0.1735, 0.2134, 0.8955], ["O", 0.9909, 0.9057, 0.8047], ["O", 0.4349, 0.7812, 0.5051], ["O", 0.1854, 0.3463, 0.643], ["O", 0.6165, 0.1525, 0.6001], ["Ta", 0.0759, 0.7581, 0.7216], ["Ta", 0.9234, 0.8804, 0.5407], ["O", 0.2101, 0.3513, 0.7817], ["Ta", 0.4106, 0.7882, 0.9146], ["O", 0.0134, 0.9864, 0.5108], ["Ta", 0.6744, 0.1689, 0.9199], ["O", 0.9148, 0.8788, 0.9731], ["O", 0.3059, 0.1145, 0.9444], ["O", 0.5101, 0.8502, 0.8729], ["O", 0.5194, 0.024, 0.8069], ["Ta", 0.0862, 0.6105, 0.5411], ["O", 0.7347, 0.3937, 0.6589], ["O", 0.1043, 0.7152, 0.7773], ["O", 0.1365, 0.6061, 0.479], ["O", 0.5805, 0.1934, 0.9646], ["O", 0.9563, 0.5237, 0.5169], ["O", 0.8242, 0.2111, 0.722], ["O", 0.5965, 0.2014, 0.7008], ["O", 0.8512, 0.1742, 0.8521], ["O", 0.9268, 0.3826, 0.9858], ["O", 0.7601, 0.2971, 0.9134], ["O", 0.4039, 0.219, 0.7709], ["O", 0.3626, 0.3267, 0.9708], ["O", 0.3189, 0.9197, 0.9], ["O", 0.1567, 0.9049, 0.7452], ["O", 0.7939, 0.044, 0.7843], ["Ta", 0.6597, 0.4834, 0.7904], ["O", 0.8208, 0.9982, 0.5672], ["Ta", 0.6379, 0.4607, 0.6161], ["O", 0.0431, 0.6539, 0.6787], ["O", 0.977, 0.3495, 0.8198], ["O", 0.6399, 0.7413, 0.5586], ["Ta", 0.2234, 0.2715, 0.9476], ["O", 0.507, 0.0216, 0.6572], ["O", 0.4254, 0.5319, 0.5052], ["O", 0.1668, 0.9927, 0.8422], ["O", 0.139, 0.2061, 0.9897], ["O", 0.7003, 0.3609, 0.5751], ["O", 0.6116, 0.6251, 0.4879], ["O", 0.7479, 0.4167, 0.8354], ["Ta", 0.986, 0.5018, 0.9431], ["O", 0.593, 0.9742, 0.5297], ["Ta", 0.5119, 0.6637, 0.5385], ["O", 0.0336, 0.6206, 0.5973], ["O", 0.4267, 0.7962, 0.6739], ["Ta", 0.9628, 0.9981, 0.9328], ["O", 0.0605, 0.6178, 0.9849], ["O", 0.7264, 0.175, 0.5138], ["O", 0.1711, 0.7575, 0.8531], ["O", 0.6427, 0.6108, 0.6433], ["O", 0.6292, 0.2122, 0.789], ["O", 0.0455, 0.8657, 0.673], ["O", 0.775, 0.5602, 0.5842], ["O", 0.9748, 0.2748, 0.4883], ["Ta", 0.0518, 0.2882, 0.5366], ["O", 0.0277, 0.8888, 0.5973], ["O", 0.1391, 0.164, 0.5487], ["O", 0.1676, 0.0953, 0.4699], ["O", 0.752, 0.0346, 0.938], ["O", 0.5262, 0.4344, 0.7617], ["O", 0.5168, 0.3691, 0.6396], ["O", 0.8389, 0.7311, 0.659], ["Ta", 0.5262, 0.1741, 0.6499], ["Ta", 0.8614, 0.3303, 0.8608], ["Ta", 0.9878, 0.7471, 0.6316], ["Ta", 0.2062, 0.6349, 0.8885], ["O", 0.6446, 0.8519, 0.6348], ["O", 0.0869, 0.0984, 0.6391], ["O", 0.5624, 0.7768, 0.7913], ["O", 0.5191, 0.7183, 0.9497], ["O", 0.3811, 0.6713, 0.8688], ["O", 0.3184, 0.8551, 0.7897], ["O", 0.3493, 0.3837, 0.5839], ["O", 0.9596, 0.3926, 0.9007], ["O", 0.2141, 0.8705, 0.5069], ["O", 0.2466, 0.602, 0.5511], ["O", 0.2719, 0.4896, 0.8781], ["O", 0.8617, 0.7711, 0.5867], ["Ta", 0.4727, 0.8718, 0.8152], ["Ta", 0.4905, 0.1795, 0.8211], ["Ta", 0.1563, 0.9524, 0.6298], ["O", 0.1188, 0.9855, 0.9333], ["Ta", 0.6883, 0.0761, 0.5544], ["Ta", 0.9194, 0.0469, 0.8186], ["O", 0.7459, 0.3937, 0.7517]]}, "structure_after_r2scan": {"lattice_angstrom": [[11.782, 0.0, 0.0], [0.0, 11.782, 0.0], [0.0, 0.0, 32.044]], "sites_fractional": [["Ga", 0.0384, 0.0132, 0.4559], ["In", 0.2466, 0.2288, 0.4444], ["Ga", 0.0142, 0.5118, 0.4565], ["In", 0.2357, 0.7324, 0.4574], ["Ga", 0.5023, 0.9058, 0.4946], ["In", 0.758, 0.248, 0.4597], ["Ga", 0.5211, 0.5151, 0.4538], ["In", 0.7349, 0.7261, 0.4605], ["As", 0.1109, 0.3738, 0.4101], ["As", 0.4098, 0.1151, 0.4139], ["As", 0.1157, 0.8656, 0.4092], ["As", 0.388, 0.6285, 0.4123], ["As", 0.6109, 0.362, 0.414], ["As", 0.8934, 0.1226, 0.4154], ["As", 0.6028, 0.8726, 0.4232], ["As", 0.8835, 0.6236, 0.4137], ["Ga", 0.9974, 0.2482, 0.3659], ["In", 0.2579, 0.0048, 0.3691], ["Ga", 0.9965, 0.7478, 0.3659], ["In", 0.251, 0.5004, 0.3672], ["Ga", 0.4917, 0.2449, 0.3656], ["In", 0.7458, 0.9968, 0.3721], ["Ga", 0.5012, 0.7552, 0.3684], ["In", 0.7467, 0.494, 0.3687], ["As", 0.1151, 0.125, 0.3217], ["As", 0.385, 0.375, 0.3217], ["As", 0.1151, 0.625, 0.3217], ["As", 0.385, 0.875, 0.3217], ["As", 0.6151, 0.125, 0.3217], ["As", 0.885, 0.375, 0.3217], ["As", 0.6151, 0.625, 0.3217], ["As", 0.885, 0.875, 0.3217], ["Ga", 0.0, 0.0, 0.2757], ["In", 0.25, 0.25, 0.2757], ["Ga", 0.0, 0.5, 0.2757], ["In", 0.25, 0.75, 0.2757], ["Ga", 0.5, 0.0, 0.2757], ["In", 0.75, 0.25, 0.2757], ["Ga", 0.5, 0.5, 0.2757], ["In", 0.75, 0.75, 0.2757], ["As", 0.1151, 0.375, 0.2298], ["As", 0.385, 0.125, 0.2298], ["As", 0.1151, 0.875, 0.2298], ["As", 0.385, 0.625, 0.2298], ["As", 0.6151, 0.375, 0.2298], ["As", 0.885, 0.125, 0.2298], ["As", 0.6151, 0.875, 0.2298], ["As", 0.885, 0.625, 0.2298], ["Ga", 0.0, 0.25, 0.1838], ["In", 0.25, 0.0, 0.1838], ["Ga", 0.0, 0.75, 0.1838], ["In", 0.25, 0.5, 0.1838], ["Ga", 0.5, 0.25, 0.1838], ["In", 0.75, 0.0, 0.1838], ["Ga", 0.5, 0.75, 0.1838], ["In", 0.75, 0.5, 0.1838], ["As", 0.1151, 0.125, 0.1379], ["As", 0.385, 0.375, 0.1379], ["As", 0.1151, 0.625, 0.1379], ["As", 0.385, 0.875, 0.1379], ["As", 0.6151, 0.125, 0.1379], ["As", 0.885, 0.375, 0.1379], ["As", 0.6151, 0.625, 0.1379], ["As", 0.885, 0.875, 0.1379], ["Ga", 0.0058, 0.9966, 0.0916], ["In", 0.2539, 0.2469, 0.0916], ["Ga", 0.0012, 0.5007, 0.0944], ["In", 0.2522, 0.7493, 0.0909], ["Ga", 0.4988, 0.0036, 0.0915], ["In", 0.747, 0.2512, 0.0907], ["Ga", 0.5014, 0.4995, 0.0907], ["In", 0.7458, 0.7519, 0.0936], ["As", 0.1078, 0.3702, 0.0527], ["As", 0.3789, 0.1128, 0.044], ["As", 0.1271, 0.8795, 0.0424], ["As", 0.3835, 0.6198, 0.0429], ["As", 0.6133, 0.3765, 0.0406], ["As", 0.8859, 0.1195, 0.0473], ["As", 0.6153, 0.8743, 0.0448], ["As", 0.8784, 0.6244, 0.0504], ["Ga", 0.9972, 0.2343, 0.9973], ["In", 0.2679, 0.9819, 0.9858], ["Ga", 0.0008, 0.7441, 0.0067], ["In", 0.2141, 0.5152, 0.0058], ["Ga", 0.4837, 0.2468, 0.9998], ["In", 0.7753, 0.97, 0.0018], ["Ga", 0.4867, 0.7622, 0.0015], ["In", 0.7847, 0.474, 0.0004], ["O", 0.2822, 0.9374, 0.6758], ["Ta", 0.7113, 0.1088, 0.7493], ["Ta", 0.1644, 0.8335, 0.8078], ["O", 0.2818, 0.6752, 0.9357], ["Ta", 0.7329, 0.6955, 0.6122], ["Ta", 0.2627, 0.0457, 0.8856], ["Ta", 0.8077, 0.6509, 0.721], ["O", 0.2631, 0.7068, 0.7066], ["O", 0.0375, 0.1192, 0.7917], ["O", 0.3936, 0.0152, 0.5078], ["O", 0.8517, 0.5535, 0.9464], ["O", 0.4518, 0.3242, 0.8357], ["O", 0.1366, 0.1831, 0.7204], ["O", 0.6898, 0.9672, 0.7179], ["O", 0.9292, 0.7375, 0.7382], ["O", 0.1463, 0.4242, 0.5511], ["Ta", 0.243, 0.9969, 0.5215], ["O", 0.96, 0.2685, 0.6618], ["O", 0.3632, 0.5055, 0.7934], ["O", 0.673, 0.7335, 0.7106], ["O", 0.3826, 0.0851, 0.8497], ["Ta", 0.3266, 0.848, 0.7217], ["Ta", 0.852, 0.346, 0.7031], ["Ta", 0.3573, 0.6799, 0.6389], ["O", 0.7947, 0.3901, 0.4945], ["O", 0.7463, 0.5851, 0.7711], ["Ta", 0.8472, 0.4091, 0.5478], ["Ta", 0.0821, 0.2707, 0.773], ["Ta", 0.3888, 0.3518, 0.7643], ["O", 0.3897, 0.8567, 0.9723], ["O", 0.0667, 0.585, 0.8983], ["O", 0.0006, 0.357, 0.7354], ["O", 0.4791, 0.8925, 0.7362], ["O", 0.5826, 0.5171, 0.8366], ["O", 0.2589, 0.9586, 0.5821], ["O", 0.8288, 0.8181, 0.5034], ["Ta", 0.3622, 0.3561, 0.6468], ["O", 0.9595, 0.302, 0.5641], ["O", 0.8594, 0.5107, 0.702], ["O", 0.9541, 0.1312, 0.9525], ["O", 0.9391, 0.9569, 0.8775], ["O", 0.4425, 0.6858, 0.591], ["Ta", 0.1024, 0.2103, 0.6661], ["O", 0.165, 0.4183, 0.9511], ["O", 0.5956, 0.1463, 0.8748], ["O", 0.0394, 0.7383, 0.528], ["O", 0.5602, 0.4992, 0.572], ["O", 0.3633, 0.3654, 0.7073], ["O", 0.3517, 0.5231, 0.6477], ["Ta", 0.4269, 0.4901, 0.8447], ["O", 0.2632, 0.3112, 0.5036], ["O", 0.3876, 0.189, 0.6501], ["O", 0.2242, 0.7543, 0.6242], ["Ta", 0.5942, 0.8649, 0.6906], ["Ta", 0.3108, 0.4374, 0.537], ["O", 0.1951, 0.2023, 0.8899], ["O", 0.0086, 0.8781, 0.8037], ["O", 0.4606, 0.7602, 0.5088], ["O", 0.2027, 0.3187, 0.6434], ["O", 0.6307, 0.1299, 0.6031], ["Ta", 0.0909, 0.732, 0.7223], ["Ta", 0.9331, 0.8628, 0.5417], ["O", 0.2281, 0.327, 0.7812], ["Ta", 0.4179, 0.7741, 0.9129], ["O", 0.0195, 0.9695, 0.5112], ["Ta", 0.6878, 0.1531, 0.9216], ["O", 0.9243, 0.8694, 0.9742], ["O", 0.3188, 0.1048, 0.941], ["O", 0.5033, 0.8418, 0.8679], ["O", 0.5588, 0.0139, 0.8005], ["Ta", 0.0986, 0.5959, 0.5401], ["O", 0.7486, 0.3576, 0.6584], ["O", 0.1254, 0.6898, 0.7774], ["O", 0.1447, 0.5861, 0.4771], ["O", 0.5969, 0.1835, 0.9665], ["O", 0.9692, 0.5087, 0.5154], ["O", 0.8302, 0.1801, 0.7241], ["O", 0.6064, 0.1718, 0.7048], ["O", 0.8835, 0.153, 0.8533], ["O", 0.9348, 0.3759, 0.9835], ["O", 0.7759, 0.2782, 0.912], ["O", 0.424, 0.1972, 0.7711], ["O", 0.3783, 0.3164, 0.9654], ["O", 0.3188, 0.9019, 0.9021], ["O", 0.1722, 0.8787, 0.7449], ["O", 0.8094, 0.02, 0.7882], ["Ta", 0.6787, 0.4529, 0.7915], ["O", 0.8343, 0.9818, 0.5682], ["Ta", 0.6568, 0.4287, 0.6137], ["O", 0.0603, 0.6285, 0.679], ["O", 0.9991, 0.327, 0.8195], ["O", 0.6578, 0.7078, 0.5588], ["Ta", 0.2378, 0.267, 0.9424], ["O", 0.5251, 0.9933, 0.6592], ["O", 0.4334, 0.502, 0.504], ["O", 0.1757, 0.9715, 0.842], ["O", 0.1506, 0.2024, 0.9837], ["O", 0.725, 0.3283, 0.5737], ["O", 0.6221, 0.602, 0.4863], ["O", 0.7729, 0.3941, 0.8355], ["Ta", 0.9954, 0.4951, 0.9419], ["O", 0.6063, 0.9485, 0.5346], ["Ta", 0.5271, 0.6373, 0.5391], ["O", 0.0509, 0.6055, 0.5966], ["O", 0.4467, 0.7711, 0.6753], ["Ta", 0.9707, 0.9852, 0.9333], ["O", 0.0674, 0.611, 0.9829], ["O", 0.7223, 0.1497, 0.5117], ["O", 0.1963, 0.7323, 0.8525], ["O", 0.6593, 0.577, 0.6425], ["O", 0.6495, 0.2051, 0.7922], ["O", 0.0634, 0.8396, 0.6732], ["O", 0.7978, 0.5278, 0.5851], ["O", 0.0347, 0.2493, 0.4839], ["Ta", 0.0977, 0.2687, 0.5335], ["O", 0.0436, 0.8634, 0.5975], ["O", 0.1656, 0.1351, 0.5498], ["O", 0.1842, 0.0698, 0.4691], ["O", 0.7641, 0.0176, 0.938], ["O", 0.543, 0.4096, 0.7624], ["O", 0.5321, 0.3412, 0.6386], ["O", 0.8537, 0.6996, 0.6593], ["Ta", 0.5413, 0.1476, 0.6529], ["Ta", 0.8855, 0.3088, 0.8621], ["Ta", 0.0012, 0.7239, 0.6325], ["Ta", 0.2213, 0.6078, 0.8888], ["O", 0.6623, 0.822, 0.6356], ["O", 0.1085, 0.0703, 0.6385], ["O", 0.5898, 0.7615, 0.7928], ["O", 0.5322, 0.717, 0.9481], ["O", 0.3996, 0.6427, 0.8709], ["O", 0.3352, 0.8364, 0.7892], ["O", 0.3617, 0.3691, 0.5844], ["O", 0.9812, 0.3768, 0.901], ["O", 0.23, 0.85, 0.505], ["O", 0.2629, 0.5937, 0.5475], ["O", 0.2867, 0.4622, 0.8783], ["O", 0.8751, 0.75, 0.5875], ["Ta", 0.4961, 0.8648, 0.8087], ["Ta", 0.509, 0.1631, 0.8224], ["Ta", 0.1754, 0.9247, 0.6289], ["O", 0.1272, 0.9783, 0.9333], ["Ta", 0.6995, 0.057, 0.556], ["Ta", 0.94, 0.0197, 0.8199], ["O", 0.7608, 0.3685, 0.7508]]}, "definitions": "The barrier for holes is the channel's valence edge less the insulator's, and that for electrons is the insulator's conduction edge less the channel's. By our own rule, the glass's valence edge passes over one filled level for every 20 anions, which in oxides usually puts it 0.2 to 0.7 eV under the highest, and with nitrogen can put it further. Its conduction edge passes over up to as many empty levels that are spread over fewer than ten atoms.", "run_times": ["r²SCAN and HSE06 on the channel's crystal in our DFT code (8 atoms): 279 s on 16 vCPUs (AMD EPYC).", "melt, quench and vibrations of the glass with PET-MAD, 6 runs (98 atoms): 900 to 1,981 s each on 4 vCPUs (AMD EPYC, Intel Xeon).", "r²SCAN relaxation of the glass in our DFT code, 6 runs (98 atoms): 135 to 507 s each on 16 vCPUs (AMD EPYC, Intel Xeon).", "levels of the glass in our DFT code, once with HSE06 and twice with dielectric-dependent PBE0, 6 runs (98 atoms): 205 to 414 s each on 16 vCPUs (AMD EPYC).", "melt and quench of the insulator on the channel with PET-MAD, 10 runs (233 atoms): 737 to 1,172 s each on 16 vCPUs (AMD EPYC, Intel Xeon).", "r²SCAN relaxation of the stack in our DFT code, 10 runs (233 atoms): 228 to 781 s each on 16 vCPUs (AMD EPYC, Intel Xeon)."]}